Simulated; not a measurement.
{"material": "amorphous Be₀.₆Ti₀.₄O₁.₄ on GaN", "family": "amorphous insulators on GaN and silicon carbide", "design": {"channel": "GaN", "host": "Be", "guest": "Ti", "share": 0.4, "nitrogen": 0}, "what": "one periodic stack of amorphous Be₀.₆Ti₀.₄O₁.₄ and GaN(0001), with two interfaces", "formula": "Be33Ga120Ti22H18N120O86", "method": "Quenched from the melt with the learned potential PET-MAD, and partly relaxed in r²SCAN with the channel's inner planes held. The barriers use this stack's line-up, HSE06 edges for the channel, and dielectric-dependent PBE0 edges for the vibrating glass. The channel is two mirrored halves, whose backs are capped with hydrogen and face each other across a gap.", "check_against_measurements": {"summary": "Barriers for holes were compared with 18 photoemission values from three groups, mostly of simple oxides on GaN. A change of insulator within one group's values was 0.63 eV off, against 1.03 eV for predicting no change, but among the metal oxides alone it was hardly better than predicting no change. Barriers for electrons failed the same check (1.6 eV off, no better than no change), and oxynitrides, the interface's own dipole and the other properties are unchecked.", "properties": {"barrier for holes": {"bar": "missed, with an error in a change of 0.63 eV, where 0.5 was allowed and predicting no change gives 1.03", "least_change_taken_as_resolved": "0.65 eV"}}, "failed": {"barrier for electrons": "an error in a change of 1.63 eV, against a bar of 0.50 and 1.60 for predicting no change"}}, "known_limit": "Against 12 measured cases on GaN and SiC, ten of this method's conduction edges were within about 0.8 eV, as often high as low. MgO's was about 3 eV too low, and that of an oxide of Al and Ti 1.5 eV too high. So a change in the barrier for electrons between insulators was no better than predicting none.", "caveats": ["By our own rule, a cell is partly crystallised if its cations' strongest Bragg peak is over half a perfect crystal's. Glassy ones have 0.15 to 0.4 of it, and some lie between.", "The hybrid's gaps of these glasses can miss those of real films by about 2 eV either way. Silica's is 9.9 eV against a measured 8.9 (Afanas'ev and Stesmans, 2000), and MgO's barriers on GaN are 2.3 eV for holes and 0.1 for electrons, against a measured 1.2 and 2.8 (Supardan and colleagues, 2019)."], "quench_ps": 14.4, "partly_crystallised": false, "strongest_bragg_peak_of_the_cations": 0.131, "barriers_ev": {"electrons": 1.003, "holes": 1.107}, "r2scan_gap_at_one_k_point_ev": 2.233, "largest_force_left_ev_angstrom": 0.132, "structure_from_learned_potential": {"lattice_angstrom": [[9.567, 5.524, 0.0], [-9.567, 5.524, 0.0], [0.0, 0.0, 45.195]], "sites_fractional": [["Ga", 0.0009, 0.4963, 0.6171], ["Ga", 0.1681, 0.8266, 0.6217], ["Ga", 0.9973, 0.9972, 0.6195], ["Ga", 0.1628, 0.3312, 0.6184], ["Ga", 0.3375, 0.6715, 0.6216], ["Ga", 0.3263, 0.1573, 0.6208], ["Ga", 0.4917, 0.4964, 0.6241], ["Ga", 0.6687, 0.8344, 0.6216], ["Ga", 0.4986, 0.001, 0.6201], ["Ga", 0.6674, 0.3329, 0.618], ["Ga", 0.8292, 0.6607, 0.6192], ["Ga", 0.8351, 0.1688, 0.619], ["N", 0.1706, 0.665, 0.6055], ["N", 0.3302, 0.9935, 0.6061], ["N", 0.1646, 0.1641, 0.606], ["N", 0.3323, 0.5018, 0.6072], ["N", 0.5044, 0.8371, 0.6067], ["N", 0.4941, 0.3305, 0.6081], ["N", 0.66, 0.6625, 0.6076], ["N", 0.8321, 0.9994, 0.6063], ["N", 0.6656, 0.1646, 0.6056], ["N", 0.8343, 0.4986, 0.6045], ["N", 0.0005, 0.8288, 0.6075], ["N", 0.9987, 0.3298, 0.6039], ["Ga", 0.1682, 0.6672, 0.563], ["Ga", 0.3328, 0.9988, 0.5632], ["Ga", 0.1666, 0.1663, 0.5631], ["Ga", 0.334, 0.5011, 0.5638], ["Ga", 0.5007, 0.8339, 0.5636], ["Ga", 0.4985, 0.3335, 0.5641], ["Ga", 0.6647, 0.6657, 0.564], ["Ga", 0.8328, 0.9997, 0.5632], ["Ga", 0.6664, 0.166, 0.5628], ["Ga", 0.8336, 0.5, 0.5622], ["Ga", 0.0008, 0.8325, 0.5637], ["Ga", 0.9999, 0.3328, 0.5619], ["N", 0.0, 0.5, 0.5492], ["N", 0.1667, 0.8333, 0.5492], ["N", 0.0, 0.0, 0.5492], ["N", 0.1667, 0.3333, 0.5492], ["N", 0.3333, 0.6667, 0.5492], ["N", 0.3333, 0.1667, 0.5492], ["N", 0.5, 0.5, 0.5492], ["N", 0.6667, 0.8333, 0.5492], ["N", 0.5, 0.0, 0.5492], ["N", 0.6667, 0.3333, 0.5492], ["N", 0.8333, 0.6667, 0.5492], ["N", 0.8333, 0.1667, 0.5492], ["Ga", 0.0, 0.5, 0.5059], ["Ga", 0.1667, 0.8333, 0.5059], ["Ga", 0.0, 0.0, 0.5059], ["Ga", 0.1667, 0.3333, 0.5059], ["Ga", 0.3333, 0.6667, 0.5059], ["Ga", 0.3333, 0.1667, 0.5059], ["Ga", 0.5, 0.5, 0.5059], ["Ga", 0.6667, 0.8333, 0.5059], ["Ga", 0.5, 0.0, 0.5059], ["Ga", 0.6667, 0.3333, 0.5059], ["Ga", 0.8333, 0.6667, 0.5059], ["Ga", 0.8333, 0.1667, 0.5059], ["N", 0.1667, 0.6667, 0.4917], ["N", 0.3333, 1.0, 0.4917], ["N", 0.1667, 0.1667, 0.4917], ["N", 0.3333, 0.5, 0.4917], ["N", 0.5, 0.8333, 0.4917], ["N", 0.5, 0.3333, 0.4917], ["N", 0.6667, 0.6667, 0.4917], ["N", 0.8333, 1.0, 0.4917], ["N", 0.6667, 0.1667, 0.4917], ["N", 0.8333, 0.5, 0.4917], ["N", 0.0, 0.8333, 0.4917], ["N", 1.0, 0.3333, 0.4917], ["Ga", 0.1667, 0.6667, 0.4484], ["Ga", 0.3333, 1.0, 0.4484], ["Ga", 0.1667, 0.1667, 0.4484], ["Ga", 0.3333, 0.5, 0.4484], ["Ga", 0.5, 0.8333, 0.4484], ["Ga", 0.5, 0.3333, 0.4484], ["Ga", 0.6667, 0.6667, 0.4484], ["Ga", 0.8333, 1.0, 0.4484], ["Ga", 0.6667, 0.1667, 0.4484], ["Ga", 0.8333, 0.5, 0.4484], ["Ga", 0.0, 0.8333, 0.4484], ["Ga", 1.0, 0.3333, 0.4484], ["N", 0.0, 0.5, 0.4343], ["N", 0.1667, 0.8333, 0.4343], ["N", 0.0, 0.0, 0.4343], ["N", 0.1667, 0.3333, 0.4343], ["N", 0.3333, 0.6667, 0.4343], ["N", 0.3333, 0.1667, 0.4343], ["N", 0.5, 0.5, 0.4343], ["N", 0.6667, 0.8333, 0.4343], ["N", 0.5, 0.0, 0.4343], ["N", 0.6667, 0.3333, 0.4343], ["N", 0.8333, 0.6667, 0.4343], ["N", 0.8333, 0.1667, 0.4343], ["Ga", 0.0, 0.5, 0.3909], ["Ga", 0.1667, 0.8333, 0.3909], ["Ga", 0.0, 0.0, 0.3909], ["Ga", 0.1667, 0.3333, 0.3909], ["Ga", 0.3333, 0.6667, 0.3909], ["Ga", 0.3333, 0.1667, 0.3909], ["Ga", 0.5, 0.5, 0.3909], ["Ga", 0.6667, 0.8333, 0.3909], ["Ga", 0.5, 0.0, 0.3909], ["Ga", 0.6667, 0.3333, 0.3909], ["Ga", 0.8333, 0.6667, 0.3909], ["Ga", 0.8333, 0.1667, 0.3909], ["N", 0.1667, 0.6667, 0.3768], ["N", 0.3333, 1.0, 0.3768], ["N", 0.1667, 0.1667, 0.3768], ["N", 0.3333, 0.5, 0.3768], ["N", 0.5, 0.8333, 0.3768], ["N", 0.5, 0.3333, 0.3768], ["N", 0.6667, 0.6667, 0.3768], ["N", 0.8333, 1.0, 0.3768], ["N", 0.6667, 0.1667, 0.3768], ["N", 0.8333, 0.5, 0.3768], ["N", 0.0, 0.8333, 0.3768], ["N", 1.0, 0.3333, 0.3768], ["H", 0.3333, 1.0, 0.3542], ["H", 0.1667, 0.1667, 0.3542], ["H", 0.3333, 0.5, 0.3542], ["H", 0.5, 0.8333, 0.3542], ["H", 0.6667, 0.6667, 0.3542], ["H", 0.6667, 0.1667, 0.3542], ["H", 0.8333, 0.5, 0.3542], ["H", 0.0, 0.8333, 0.3542], ["H", 1.0, 0.3333, 0.3542], ["Ga", 0.9998, 0.5012, 0.0026], ["Ga", 0.1758, 0.8366, 0.9987], ["Ga", 0.0027, 0.003, 0.9995], ["Ga", 0.1724, 0.3327, 0.0015], ["Ga", 0.3361, 0.667, 0.0016], ["Ga", 0.3322, 0.1677, 0.9993], ["Ga", 0.503, 0.5057, 0.9997], ["Ga", 0.6684, 0.8373, 0.0006], ["Ga", 0.5028, 0.0074, 0.0007], ["Ga", 0.6662, 0.336, 0.9997], ["Ga", 0.8288, 0.6664, 0.9983], ["Ga", 0.848, 0.1757, 0.9983], ["N", 0.1684, 0.6687, 0.0148], ["N", 0.3342, 0.0035, 0.0148], ["N", 0.1682, 0.1656, 0.0156], ["N", 0.3367, 0.5017, 0.0155], ["N", 0.5008, 0.8386, 0.0138], ["N", 0.4991, 0.3356, 0.0136], ["N", 0.6679, 0.6707, 0.0152], ["N", 0.8359, 0.0043, 0.0138], ["N", 0.6762, 0.1726, 0.0127], ["N", 0.8319, 0.5019, 0.0141], ["N", 0.0025, 0.8321, 0.0114], ["N", 0.0085, 0.3392, 0.0153], ["Ga", 0.1671, 0.6674, 0.0577], ["Ga", 0.3328, 0.0004, 0.0575], ["Ga", 0.1672, 0.1663, 0.0578], ["Ga", 0.334, 0.4999, 0.0579], ["Ga", 0.5004, 0.8341, 0.0573], ["Ga", 0.4993, 0.3336, 0.057], ["Ga", 0.6668, 0.6669, 0.0575], ["Ga", 0.834, 0.0009, 0.057], ["Ga", 0.6688, 0.1679, 0.0567], ["Ga", 0.8325, 0.5005, 0.0573], ["Ga", 0.0003, 0.8329, 0.0561], ["Ga", 0.0011, 0.3336, 0.0579], ["N", 0.0, 0.5, 0.0716], ["N", 0.1667, 0.8333, 0.0716], ["N", 0.0, 0.0, 0.0716], ["N", 0.1667, 0.3333, 0.0716], ["N", 0.3333, 0.6667, 0.0716], ["N", 0.3333, 0.1667, 0.0716], ["N", 0.5, 0.5, 0.0716], ["N", 0.6667, 0.8333, 0.0716], ["N", 0.5, 0.0, 0.0716], ["N", 0.6667, 0.3333, 0.0716], ["N", 0.8333, 0.6667, 0.0716], ["N", 0.8333, 0.1667, 0.0716], ["Ga", 0.0, 0.5, 0.1149], ["Ga", 0.1667, 0.8333, 0.1149], ["Ga", 0.0, 0.0, 0.1149], ["Ga", 0.1667, 0.3333, 0.1149], ["Ga", 0.3333, 0.6667, 0.1149], ["Ga", 0.3333, 0.1667, 0.1149], ["Ga", 0.5, 0.5, 0.1149], ["Ga", 0.6667, 0.8333, 0.1149], ["Ga", 0.5, 0.0, 0.1149], ["Ga", 0.6667, 0.3333, 0.1149], ["Ga", 0.8333, 0.6667, 0.1149], ["Ga", 0.8333, 0.1667, 0.1149], ["N", 0.1667, 0.6667, 0.1291], ["N", 0.3333, 1.0, 0.1291], ["N", 0.1667, 0.1667, 0.1291], ["N", 0.3333, 0.5, 0.1291], ["N", 0.5, 0.8333, 0.1291], ["N", 0.5, 0.3333, 0.1291], ["N", 0.6667, 0.6667, 0.1291], ["N", 0.8333, 1.0, 0.1291], ["N", 0.6667, 0.1667, 0.1291], ["N", 0.8333, 0.5, 0.1291], ["N", 0.0, 0.8333, 0.1291], ["N", 1.0, 0.3333, 0.1291], ["Ga", 0.1667, 0.6667, 0.1724], ["Ga", 0.3333, 1.0, 0.1724], ["Ga", 0.1667, 0.1667, 0.1724], ["Ga", 0.3333, 0.5, 0.1724], ["Ga", 0.5, 0.8333, 0.1724], ["Ga", 0.5, 0.3333, 0.1724], ["Ga", 0.6667, 0.6667, 0.1724], ["Ga", 0.8333, 1.0, 0.1724], ["Ga", 0.6667, 0.1667, 0.1724], ["Ga", 0.8333, 0.5, 0.1724], ["Ga", 0.0, 0.8333, 0.1724], ["Ga", 1.0, 0.3333, 0.1724], ["N", 0.0, 0.5, 0.1866], ["N", 0.1667, 0.8333, 0.1866], ["N", 0.0, 0.0, 0.1866], ["N", 0.1667, 0.3333, 0.1866], ["N", 0.3333, 0.6667, 0.1866], ["N", 0.3333, 0.1667, 0.1866], ["N", 0.5, 0.5, 0.1866], ["N", 0.6667, 0.8333, 0.1866], ["N", 0.5, 0.0, 0.1866], ["N", 0.6667, 0.3333, 0.1866], ["N", 0.8333, 0.6667, 0.1866], ["N", 0.8333, 0.1667, 0.1866], ["Ga", 0.0, 0.5, 0.2299], ["Ga", 0.1667, 0.8333, 0.2299], ["Ga", 0.0, 0.0, 0.2299], ["Ga", 0.1667, 0.3333, 0.2299], ["Ga", 0.3333, 0.6667, 0.2299], ["Ga", 0.3333, 0.1667, 0.2299], ["Ga", 0.5, 0.5, 0.2299], ["Ga", 0.6667, 0.8333, 0.2299], ["Ga", 0.5, 0.0, 0.2299], ["Ga", 0.6667, 0.3333, 0.2299], ["Ga", 0.8333, 0.6667, 0.2299], ["Ga", 0.8333, 0.1667, 0.2299], ["N", 0.1667, 0.6667, 0.244], ["N", 0.3333, 1.0, 0.244], ["N", 0.1667, 0.1667, 0.244], ["N", 0.3333, 0.5, 0.244], ["N", 0.5, 0.8333, 0.244], ["N", 0.5, 0.3333, 0.244], ["N", 0.6667, 0.6667, 0.244], ["N", 0.8333, 1.0, 0.244], ["N", 0.6667, 0.1667, 0.244], ["N", 0.8333, 0.5, 0.244], ["N", 0.0, 0.8333, 0.244], ["N", 1.0, 0.3333, 0.244], ["H", 0.3333, 1.0, 0.2666], ["H", 0.1667, 0.1667, 0.2666], ["H", 0.3333, 0.5, 0.2666], ["H", 0.5, 0.8333, 0.2666], ["H", 0.6667, 0.6667, 0.2666], ["H", 0.6667, 0.1667, 0.2666], ["H", 0.8333, 0.5, 0.2666], ["H", 0.0, 0.8333, 0.2666], ["H", 1.0, 0.3333, 0.2666], ["O", 0.4981, 0.6751, 0.7715], ["Be", 0.7362, 0.1902, 0.7358], ["O", 0.9905, 0.4997, 0.9612], ["O", 0.3205, 0.157, 0.9577], ["Be", 0.3707, 0.9149, 0.9404], ["O", 0.6674, 0.8238, 0.9605], ["Be", 0.9812, 0.3613, 0.9426], ["O", 0.6904, 0.5037, 0.7049], ["O", 0.4624, 0.4753, 0.8521], ["Be", 0.5399, 0.7973, 0.678], ["O", 0.7716, 0.6344, 0.9592], ["Be", 0.9619, 0.3754, 0.7747], ["O", 0.5014, 0.0344, 0.6612], ["O", 0.632, 0.9591, 0.8808], ["O", 0.6868, 0.082, 0.7096], ["O", 0.8616, 0.7999, 0.7024], ["Be", 0.8681, 0.5921, 0.7725], ["O", 0.774, 0.329, 0.7133], ["O", 0.9122, 0.1157, 0.8572], ["Be", 0.2794, 0.4007, 0.6758], ["O", 0.3252, 0.7934, 0.8654], ["Be", 0.8733, 0.818, 0.7367], ["Ti", 0.5817, 0.8021, 0.7425], ["O", 0.1417, 0.3266, 0.6589], ["O", 0.1231, 0.8448, 0.8015], ["Be", 0.0185, 0.726, 0.8228], ["Be", 0.3828, 0.0687, 0.68], ["Be", 0.1473, 0.3098, 0.7667], ["O", 0.0326, 0.8848, 0.7502], ["Ti", 0.6362, 0.8671, 0.9204], ["O", 0.8163, 0.0367, 0.9198], ["O", 0.1717, 0.7703, 0.6612], ["Ti", 0.8476, 0.2155, 0.8313], ["Ti", 0.4088, 0.3109, 0.7791], ["O", 0.1055, 0.6453, 0.9059], ["Be", 0.3497, 0.0983, 0.8863], ["O", 0.6054, 0.3692, 0.8559], ["Ti", 0.596, 0.3173, 0.7253], ["O", 0.3187, 0.1454, 0.758], ["O", 0.7888, 0.0479, 0.8086], ["O", 0.3699, 0.4717, 0.9016], ["Be", 0.6424, 0.5678, 0.7323], ["O", 0.15, 0.0963, 0.7069], ["O", 0.9669, 0.3513, 0.8085], ["O", 0.186, 0.2795, 0.8561], ["O", 0.6026, 0.9546, 0.7656], ["Be", 0.083, 0.8817, 0.8641], ["O", 0.0192, 0.4885, 0.6571], ["O", 0.7833, 0.8951, 0.7456], ["Ti", 0.7107, 0.6559, 0.7997], ["Ti", 0.4913, 0.183, 0.9372], ["Be", 0.8415, 0.6598, 0.6919], ["O", 0.0279, 0.3752, 0.7058], ["Ti", 0.8403, 0.9312, 0.8343], ["Ti", 0.4534, 0.9328, 0.8848], ["O", 0.4917, 0.2019, 0.6984], ["Ti", 0.9573, 0.4807, 0.7212], ["Be", 0.01, 0.3457, 0.6708], ["Be", 0.2639, 0.8473, 0.7968], ["O", 0.6382, 0.3412, 0.9588], ["Be", 0.6546, 0.6776, 0.947], ["O", 0.6655, 0.1966, 0.8161], ["Ti", 0.3252, 0.4826, 0.9403], ["O", 0.392, 0.7227, 0.6614], ["O", 0.6919, 0.7537, 0.8295], ["O", 0.4077, 0.2352, 0.8162], ["O", 0.2223, 0.8171, 0.959], ["Be", 0.6236, 0.2388, 0.8527], ["O", 0.4844, 0.8202, 0.7091], ["O", 0.3984, 0.9948, 0.8024], ["O", 0.5788, 0.4792, 0.8014], ["O", 0.6277, 0.1646, 0.914], ["O", 0.9211, 0.3393, 0.9093], ["O", 0.1507, 0.5165, 0.8688], ["Ti", 0.5748, 0.0787, 0.7861], ["O", 0.3083, 0.5533, 0.8231], ["O", 0.5027, 0.5389, 0.9589], ["O", 0.7754, 0.6527, 0.7561], ["O", 0.2965, 0.9449, 0.7066], ["O", 0.4844, 0.0368, 0.9613], ["O", 0.793, 0.6188, 0.6583], ["O", 0.9198, 0.4944, 0.7608], ["Be", 0.4035, 0.1001, 0.8277], ["O", 0.7676, 0.2528, 0.8633], ["Be", 0.0344, 0.8928, 0.7848], ["O", 0.2741, 0.0911, 0.6591], ["O", 0.6379, 0.7157, 0.9122], ["Be", 0.1644, 0.6796, 0.8709], ["O", 0.4619, 0.096, 0.8592], ["O", 0.6866, 0.8464, 0.6634], ["O", 0.9581, 0.617, 0.6988], ["O", 0.2952, 0.3787, 0.7794], ["O", 0.9235, 0.2194, 0.9602], ["O", 0.0456, 0.1538, 0.7663], ["O", 0.5752, 0.6508, 0.7173], ["Be", 0.18, 0.4718, 0.7213], ["Ti", 0.8641, 0.0569, 0.7702], ["Ti", 0.2876, 0.4654, 0.8604], ["O", 0.1472, 0.461, 0.9277], ["O", 0.8713, 0.6378, 0.8055], ["Ti", 0.2011, 0.0139, 0.7319], ["O", 0.0272, 0.0444, 0.9604], ["O", 0.101, 0.1629, 0.9146], ["O", 0.959, 0.9143, 0.8596], ["O", 0.1304, 0.4402, 0.7582], ["Ti", 0.3068, 0.7849, 0.6935], ["O", 0.9821, 0.9834, 0.6601], ["O", 0.6036, 0.1988, 0.7548], ["Be", 0.1315, 0.0593, 0.6743], ["O", 0.3006, 0.4588, 0.7073], ["O", 0.1892, 0.6311, 0.7129], ["O", 0.2255, 0.3222, 0.9622], ["Ti", 0.68, 0.1734, 0.679], ["Ti", 0.5311, 0.4269, 0.8878], ["Ti", 0.3077, 0.5853, 0.7859], ["O", 0.1991, 0.0346, 0.8722], ["Be", 0.0673, 0.4723, 0.8985], ["Be", 0.053, 0.626, 0.6722], ["Be", 0.8395, 0.8798, 0.677], ["Be", 0.7097, 0.4911, 0.9433], ["Ti", 0.0817, 0.1187, 0.8766], ["O", 0.846, 0.2084, 0.6595], ["O", 0.2731, 0.7253, 0.7835], ["O", 0.441, 0.4739, 0.6648], ["Ti", 0.1539, 0.6358, 0.9427], ["O", 0.0687, 0.7403, 0.8545], ["O", 0.3571, 0.0006, 0.9121], ["O", 0.4265, 0.2469, 0.9033], ["O", 0.5274, 0.4137, 0.7462], ["O", 0.9165, 0.9152, 0.7986], ["Ti", 0.7749, 0.1669, 0.899], ["O", 0.6779, 0.3378, 0.6584], ["O", 0.8516, 0.2168, 0.7589], ["O", 0.4492, 0.8419, 0.9225], ["Be", 0.1775, 0.1627, 0.9475], ["Be", 0.9463, 0.1038, 0.9415], ["Be", 0.4562, 0.5387, 0.6988], ["O", 0.3142, 0.6311, 0.9612], ["Be", 0.5128, 0.39, 0.8326], ["Be", 0.6992, 0.472, 0.6718], ["O", 0.6756, 0.4909, 0.9109]]}, "structure_after_r2scan": {"lattice_angstrom": [[9.567, 5.524, 0.0], [-9.567, 5.524, 0.0], [0.0, 0.0, 45.195]], "sites_fractional": [["Ga", 0.0017, 0.4975, 0.6178], ["Ga", 0.1696, 0.8279, 0.622], ["Ga", 0.9985, 0.9984, 0.6201], ["Ga", 0.1642, 0.333, 0.6188], ["Ga", 0.3389, 0.6728, 0.622], ["Ga", 0.3272, 0.1578, 0.6212], ["Ga", 0.4927, 0.4972, 0.6243], ["Ga", 0.6699, 0.8353, 0.6219], ["Ga", 0.4997, 0.0019, 0.6204], ["Ga", 0.6681, 0.334, 0.6183], ["Ga", 0.831, 0.6624, 0.6192], ["Ga", 0.8362, 0.1702, 0.6195], ["N", 0.1715, 0.6657, 0.6058], ["N", 0.3315, 0.9947, 0.6062], ["N", 0.1656, 0.1654, 0.6064], ["N", 0.3335, 0.503, 0.6073], ["N", 0.5056, 0.838, 0.607], ["N", 0.4947, 0.331, 0.6083], ["N", 0.6613, 0.6636, 0.6078], ["N", 0.8334, 0.0007, 0.6067], ["N", 0.6668, 0.1658, 0.6059], ["N", 0.8352, 0.4996, 0.6047], ["N", 0.002, 0.8307, 0.6076], ["N", 0.9998, 0.3314, 0.6043], ["Ga", 0.1683, 0.6672, 0.5632], ["Ga", 0.3329, 0.9989, 0.5633], ["Ga", 0.1667, 0.1665, 0.5633], ["Ga", 0.334, 0.5014, 0.5639], ["Ga", 0.5009, 0.8341, 0.5637], ["Ga", 0.4984, 0.3335, 0.5642], ["Ga", 0.6648, 0.6659, 0.5641], ["Ga", 0.8329, 0.9999, 0.5634], ["Ga", 0.6666, 0.1661, 0.563], ["Ga", 0.8338, 0.5002, 0.5624], ["Ga", 0.001, 0.8329, 0.5638], ["Ga", 0.9999, 0.333, 0.5622], ["N", 0.0, 0.5, 0.5492], ["N", 0.1667, 0.8333, 0.5492], ["N", 0.0, 0.0, 0.5492], ["N", 0.1667, 0.3333, 0.5492], ["N", 0.3333, 0.6667, 0.5492], ["N", 0.3333, 0.1667, 0.5492], ["N", 0.5, 0.5, 0.5492], ["N", 0.6667, 0.8333, 0.5492], ["N", 0.5, 0.0, 0.5492], ["N", 0.6667, 0.3333, 0.5492], ["N", 0.8333, 0.6667, 0.5492], ["N", 0.8333, 0.1667, 0.5492], ["Ga", 0.0, 0.5, 0.5059], ["Ga", 0.1667, 0.8333, 0.5059], ["Ga", 0.0, 0.0, 0.5059], ["Ga", 0.1667, 0.3333, 0.5059], ["Ga", 0.3333, 0.6667, 0.5059], ["Ga", 0.3333, 0.1667, 0.5059], ["Ga", 0.5, 0.5, 0.5059], ["Ga", 0.6667, 0.8333, 0.5059], ["Ga", 0.5, 0.0, 0.5059], ["Ga", 0.6667, 0.3333, 0.5059], ["Ga", 0.8333, 0.6667, 0.5059], ["Ga", 0.8333, 0.1667, 0.5059], ["N", 0.1667, 0.6667, 0.4917], ["N", 0.3333, 1.0, 0.4917], ["N", 0.1667, 0.1667, 0.4917], ["N", 0.3333, 0.5, 0.4917], ["N", 0.5, 0.8333, 0.4917], ["N", 0.5, 0.3333, 0.4917], ["N", 0.6667, 0.6667, 0.4917], ["N", 0.8333, 1.0, 0.4917], ["N", 0.6667, 0.1667, 0.4917], ["N", 0.8333, 0.5, 0.4917], ["N", 0.0, 0.8333, 0.4917], ["N", 1.0, 0.3333, 0.4917], ["Ga", 0.1667, 0.6667, 0.4484], ["Ga", 0.3333, 1.0, 0.4484], ["Ga", 0.1667, 0.1667, 0.4484], ["Ga", 0.3333, 0.5, 0.4484], ["Ga", 0.5, 0.8333, 0.4484], ["Ga", 0.5, 0.3333, 0.4484], ["Ga", 0.6667, 0.6667, 0.4484], ["Ga", 0.8333, 1.0, 0.4484], ["Ga", 0.6667, 0.1667, 0.4484], ["Ga", 0.8333, 0.5, 0.4484], ["Ga", 0.0, 0.8333, 0.4484], ["Ga", 1.0, 0.3333, 0.4484], ["N", 0.0, 0.5, 0.4343], ["N", 0.1667, 0.8333, 0.4343], ["N", 0.0, 0.0, 0.4343], ["N", 0.1667, 0.3333, 0.4343], ["N", 0.3333, 0.6667, 0.4343], ["N", 0.3333, 0.1667, 0.4343], ["N", 0.5, 0.5, 0.4343], ["N", 0.6667, 0.8333, 0.4343], ["N", 0.5, 0.0, 0.4343], ["N", 0.6667, 0.3333, 0.4343], ["N", 0.8333, 0.6667, 0.4343], ["N", 0.8333, 0.1667, 0.4343], ["Ga", 0.0, 0.5, 0.3909], ["Ga", 0.1667, 0.8333, 0.3909], ["Ga", 0.0, 0.0, 0.3909], ["Ga", 0.1667, 0.3333, 0.3909], ["Ga", 0.3333, 0.6667, 0.3909], ["Ga", 0.3333, 0.1667, 0.3909], ["Ga", 0.5, 0.5, 0.3909], ["Ga", 0.6667, 0.8333, 0.3909], ["Ga", 0.5, 0.0, 0.3909], ["Ga", 0.6667, 0.3333, 0.3909], ["Ga", 0.8333, 0.6667, 0.3909], ["Ga", 0.8333, 0.1667, 0.3909], ["N", 0.1667, 0.6667, 0.3768], ["N", 0.3333, 1.0, 0.3768], ["N", 0.1667, 0.1667, 0.3768], ["N", 0.3333, 0.5, 0.3768], ["N", 0.5, 0.8333, 0.3768], ["N", 0.5, 0.3333, 0.3768], ["N", 0.6667, 0.6667, 0.3768], ["N", 0.8333, 1.0, 0.3768], ["N", 0.6667, 0.1667, 0.3768], ["N", 0.8333, 0.5, 0.3768], ["N", 0.0, 0.8333, 0.3768], ["N", 1.0, 0.3333, 0.3768], ["H", 0.3333, 1.0, 0.3542], ["H", 0.1667, 0.1667, 0.3542], ["H", 0.3333, 0.5, 0.3542], ["H", 0.5, 0.8333, 0.3542], ["H", 0.6667, 0.6667, 0.3542], ["H", 0.6667, 0.1667, 0.3542], ["H", 0.8333, 0.5, 0.3542], ["H", 0.0, 0.8333, 0.3542], ["H", 1.0, 0.3333, 0.3542], ["Ga", 0.9965, 0.4989, 0.0028], ["Ga", 0.1733, 0.8344, 0.999], ["Ga", 0.0003, 0.001, 0.9997], ["Ga", 0.1701, 0.3313, 0.002], ["Ga", 0.3326, 0.665, 0.0019], ["Ga", 0.3306, 0.1666, 0.9996], ["Ga", 0.5001, 0.5043, 0.0001], ["Ga", 0.6659, 0.8357, 0.0006], ["Ga", 0.5013, 0.0067, 0.0002], ["Ga", 0.6638, 0.3333, 0.0001], ["Ga", 0.8253, 0.6641, 0.9985], ["Ga", 0.846, 0.1739, 0.9985], ["N", 0.1654, 0.6665, 0.015], ["N", 0.3331, 0.0021, 0.0146], ["N", 0.1665, 0.1642, 0.0157], ["N", 0.3343, 0.5004, 0.0157], ["N", 0.4981, 0.8372, 0.0135], ["N", 0.4974, 0.3346, 0.0138], ["N", 0.6653, 0.6696, 0.0153], ["N", 0.8338, 0.0025, 0.0138], ["N", 0.6741, 0.1704, 0.0128], ["N", 0.8293, 0.5, 0.0143], ["N", 0.0001, 0.8302, 0.0114], ["N", 0.0063, 0.3377, 0.0154], ["Ga", 0.1666, 0.667, 0.0578], ["Ga", 0.3329, 0.0003, 0.0574], ["Ga", 0.167, 0.1661, 0.0579], ["Ga", 0.3337, 0.4998, 0.058], ["Ga", 0.5, 0.8342, 0.0572], ["Ga", 0.4991, 0.3336, 0.0571], ["Ga", 0.6665, 0.6668, 0.0576], ["Ga", 0.8336, 0.0007, 0.057], ["Ga", 0.6684, 0.1674, 0.0568], ["Ga", 0.8321, 0.5003, 0.0574], ["Ga", 0.9999, 0.8326, 0.0561], ["Ga", 0.0009, 0.3335, 0.058], ["N", 0.0, 0.5, 0.0716], ["N", 0.1667, 0.8333, 0.0716], ["N", 0.0, 0.0, 0.0716], ["N", 0.1667, 0.3333, 0.0716], ["N", 0.3333, 0.6667, 0.0716], ["N", 0.3333, 0.1667, 0.0716], ["N", 0.5, 0.5, 0.0716], ["N", 0.6667, 0.8333, 0.0716], ["N", 0.5, 0.0, 0.0716], ["N", 0.6667, 0.3333, 0.0716], ["N", 0.8333, 0.6667, 0.0716], ["N", 0.8333, 0.1667, 0.0716], ["Ga", 0.0, 0.5, 0.1149], ["Ga", 0.1667, 0.8333, 0.1149], ["Ga", 0.0, 0.0, 0.1149], ["Ga", 0.1667, 0.3333, 0.1149], ["Ga", 0.3333, 0.6667, 0.1149], ["Ga", 0.3333, 0.1667, 0.1149], ["Ga", 0.5, 0.5, 0.1149], ["Ga", 0.6667, 0.8333, 0.1149], ["Ga", 0.5, 0.0, 0.1149], ["Ga", 0.6667, 0.3333, 0.1149], ["Ga", 0.8333, 0.6667, 0.1149], ["Ga", 0.8333, 0.1667, 0.1149], ["N", 0.1667, 0.6667, 0.1291], ["N", 0.3333, 1.0, 0.1291], ["N", 0.1667, 0.1667, 0.1291], ["N", 0.3333, 0.5, 0.1291], ["N", 0.5, 0.8333, 0.1291], ["N", 0.5, 0.3333, 0.1291], ["N", 0.6667, 0.6667, 0.1291], ["N", 0.8333, 1.0, 0.1291], ["N", 0.6667, 0.1667, 0.1291], ["N", 0.8333, 0.5, 0.1291], ["N", 0.0, 0.8333, 0.1291], ["N", 1.0, 0.3333, 0.1291], ["Ga", 0.1667, 0.6667, 0.1724], ["Ga", 0.3333, 1.0, 0.1724], ["Ga", 0.1667, 0.1667, 0.1724], ["Ga", 0.3333, 0.5, 0.1724], ["Ga", 0.5, 0.8333, 0.1724], ["Ga", 0.5, 0.3333, 0.1724], ["Ga", 0.6667, 0.6667, 0.1724], ["Ga", 0.8333, 1.0, 0.1724], ["Ga", 0.6667, 0.1667, 0.1724], ["Ga", 0.8333, 0.5, 0.1724], ["Ga", 0.0, 0.8333, 0.1724], ["Ga", 1.0, 0.3333, 0.1724], ["N", 0.0, 0.5, 0.1866], ["N", 0.1667, 0.8333, 0.1866], ["N", 0.0, 0.0, 0.1866], ["N", 0.1667, 0.3333, 0.1866], ["N", 0.3333, 0.6667, 0.1866], ["N", 0.3333, 0.1667, 0.1866], ["N", 0.5, 0.5, 0.1866], ["N", 0.6667, 0.8333, 0.1866], ["N", 0.5, 0.0, 0.1866], ["N", 0.6667, 0.3333, 0.1866], ["N", 0.8333, 0.6667, 0.1866], ["N", 0.8333, 0.1667, 0.1866], ["Ga", 0.0, 0.5, 0.2299], ["Ga", 0.1667, 0.8333, 0.2299], ["Ga", 0.0, 0.0, 0.2299], ["Ga", 0.1667, 0.3333, 0.2299], ["Ga", 0.3333, 0.6667, 0.2299], ["Ga", 0.3333, 0.1667, 0.2299], ["Ga", 0.5, 0.5, 0.2299], ["Ga", 0.6667, 0.8333, 0.2299], ["Ga", 0.5, 0.0, 0.2299], ["Ga", 0.6667, 0.3333, 0.2299], ["Ga", 0.8333, 0.6667, 0.2299], ["Ga", 0.8333, 0.1667, 0.2299], ["N", 0.1667, 0.6667, 0.244], ["N", 0.3333, 1.0, 0.244], ["N", 0.1667, 0.1667, 0.244], ["N", 0.3333, 0.5, 0.244], ["N", 0.5, 0.8333, 0.244], ["N", 0.5, 0.3333, 0.244], ["N", 0.6667, 0.6667, 0.244], ["N", 0.8333, 1.0, 0.244], ["N", 0.6667, 0.1667, 0.244], ["N", 0.8333, 0.5, 0.244], ["N", 0.0, 0.8333, 0.244], ["N", 1.0, 0.3333, 0.244], ["H", 0.3333, 1.0, 0.2666], ["H", 0.1667, 0.1667, 0.2666], ["H", 0.3333, 0.5, 0.2666], ["H", 0.5, 0.8333, 0.2666], ["H", 0.6667, 0.6667, 0.2666], ["H", 0.6667, 0.1667, 0.2666], ["H", 0.8333, 0.5, 0.2666], ["H", 0.0, 0.8333, 0.2666], ["H", 1.0, 0.3333, 0.2666], ["O", 0.516, 0.6757, 0.7737], ["Be", 0.7437, 0.2032, 0.7353], ["O", 0.9822, 0.4944, 0.9614], ["O", 0.3182, 0.1563, 0.9581], ["Be", 0.3657, 0.9113, 0.941], ["O", 0.6598, 0.8179, 0.9605], ["Be", 0.9725, 0.3541, 0.9421], ["O", 0.6944, 0.5096, 0.7048], ["O", 0.449, 0.4612, 0.8522], ["Be", 0.5414, 0.7997, 0.6784], ["O", 0.7624, 0.6274, 0.9598], ["Be", 0.9724, 0.3813, 0.7744], ["O", 0.5027, 0.0339, 0.6616], ["O", 0.6194, 0.9508, 0.8818], ["O", 0.6919, 0.089, 0.7102], ["O", 0.8639, 0.8048, 0.7032], ["Be", 0.8674, 0.5844, 0.7733], ["O", 0.7792, 0.3369, 0.7124], ["O", 0.8935, 0.1096, 0.8599], ["Be", 0.2829, 0.4054, 0.6761], ["O", 0.3111, 0.7832, 0.8663], ["Be", 0.8789, 0.8212, 0.7375], ["Ti", 0.5875, 0.8005, 0.7436], ["O", 0.1451, 0.334, 0.6594], ["O", 0.1122, 0.8085, 0.8001], ["Be", 0.006, 0.7056, 0.8235], ["Be", 0.3847, 0.0686, 0.6802], ["Be", 0.1574, 0.3095, 0.7677], ["O", 0.0375, 0.8866, 0.751], ["Ti", 0.6278, 0.8602, 0.9204], ["O", 0.8058, 0.0342, 0.9204], ["O", 0.1745, 0.7747, 0.6617], ["Ti", 0.8405, 0.2084, 0.8292], ["Ti", 0.4199, 0.3113, 0.7803], ["O", 0.0921, 0.6365, 0.9062], ["Be", 0.3324, 0.0868, 0.8874], ["O", 0.5944, 0.3597, 0.8606], ["Ti", 0.5996, 0.3223, 0.7246], ["O", 0.3311, 0.143, 0.7588], ["O", 0.8237, 0.0487, 0.8069], ["O", 0.3572, 0.4684, 0.9015], ["Be", 0.648, 0.5704, 0.733], ["O", 0.1557, 0.0993, 0.7078], ["O", 0.9641, 0.3513, 0.8084], ["O", 0.1719, 0.2705, 0.8564], ["O", 0.6005, 0.9534, 0.7652], ["Be", 0.0656, 0.8714, 0.8658], ["O", 0.0172, 0.4923, 0.6581], ["O", 0.7879, 0.8963, 0.7469], ["Ti", 0.7135, 0.6525, 0.8003], ["Ti", 0.4858, 0.1818, 0.9364], ["Be", 0.8455, 0.6659, 0.6924], ["O", 0.0324, 0.3776, 0.7065], ["Ti", 0.8357, 0.9177, 0.8337], ["Ti", 0.4393, 0.9224, 0.8855], ["O", 0.4951, 0.2014, 0.6982], ["Ti", 0.9637, 0.4872, 0.7206], ["Be", 0.0126, 0.3499, 0.6714], ["Be", 0.261, 0.8312, 0.7972], ["O", 0.6351, 0.333, 0.9593], ["Be", 0.6455, 0.6712, 0.9472], ["O", 0.6671, 0.1574, 0.8096], ["Ti", 0.3163, 0.4787, 0.9407], ["O", 0.3932, 0.7225, 0.662], ["O", 0.683, 0.7454, 0.83], ["O", 0.4175, 0.2296, 0.8168], ["O", 0.2188, 0.8123, 0.9596], ["Be", 0.6053, 0.2299, 0.8706], ["O", 0.4871, 0.8208, 0.7097], ["O", 0.3834, 0.9807, 0.8048], ["O", 0.5797, 0.4737, 0.8032], ["O", 0.619, 0.1789, 0.9066], ["O", 0.911, 0.3276, 0.9086], ["O", 0.1399, 0.5086, 0.8687], ["Ti", 0.5485, 0.066, 0.7823], ["O", 0.3046, 0.5528, 0.8233], ["O", 0.4935, 0.5347, 0.9594], ["O", 0.7809, 0.651, 0.7569], ["O", 0.3, 0.9457, 0.7075], ["O", 0.486, 0.0384, 0.9603], ["O", 0.802, 0.6246, 0.6586], ["O", 0.9309, 0.4989, 0.7604], ["Be", 0.4066, 0.0932, 0.8292], ["O", 0.7508, 0.2398, 0.8601], ["Be", 0.0332, 0.8719, 0.7852], ["O", 0.2764, 0.0924, 0.6597], ["O", 0.6279, 0.7075, 0.9124], ["Be", 0.15, 0.671, 0.8714], ["O", 0.448, 0.0864, 0.8618], ["O", 0.6884, 0.848, 0.6639], ["O", 0.9643, 0.6271, 0.6996], ["O", 0.3029, 0.3753, 0.7814], ["O", 0.9209, 0.2162, 0.9605], ["O", 0.0547, 0.1536, 0.7668], ["O", 0.5771, 0.6506, 0.7182], ["Be", 0.1836, 0.4716, 0.7222], ["Ti", 0.8724, 0.071, 0.7673], ["Ti", 0.2774, 0.4574, 0.8601], ["O", 0.1366, 0.4546, 0.9277], ["O", 0.8593, 0.6117, 0.8071], ["Ti", 0.2064, 0.0157, 0.7327], ["O", 0.0226, 0.04, 0.9605], ["O", 0.0885, 0.1602, 0.9154], ["O", 0.9429, 0.9075, 0.8632], ["O", 0.1414, 0.4399, 0.7593], ["Ti", 0.3097, 0.7848, 0.6942], ["O", 0.9851, 0.9869, 0.6609], ["O", 0.6145, 0.2097, 0.7535], ["Be", 0.1348, 0.0617, 0.675], ["O", 0.3048, 0.4592, 0.7082], ["O", 0.1934, 0.6322, 0.7142], ["O", 0.2193, 0.3187, 0.9624], ["Ti", 0.6814, 0.1758, 0.6792], ["Ti", 0.5126, 0.4211, 0.8894], ["Ti", 0.3195, 0.5835, 0.7859], ["O", 0.1825, 0.0242, 0.8739], ["Be", 0.0577, 0.4635, 0.8983], ["Be", 0.0518, 0.6328, 0.6718], ["Be", 0.8418, 0.8835, 0.6775], ["Be", 0.7018, 0.4836, 0.9444], ["Ti", 0.0669, 0.1114, 0.8775], ["O", 0.8488, 0.2118, 0.66], ["O", 0.2917, 0.7266, 0.7815], ["O", 0.4433, 0.4766, 0.6652], ["Ti", 0.1442, 0.6295, 0.9428], ["O", 0.0543, 0.7324, 0.8556], ["O", 0.3491, 0.9948, 0.9133], ["O", 0.4056, 0.2379, 0.9041], ["O", 0.5335, 0.4167, 0.7468], ["O", 0.9121, 0.8742, 0.8022], ["Ti", 0.7715, 0.1568, 0.8953], ["O", 0.6811, 0.3416, 0.6586], ["O", 0.8646, 0.2284, 0.7568], ["O", 0.4407, 0.8356, 0.9234], ["Be", 0.1722, 0.1595, 0.9481], ["Be", 0.9431, 0.1017, 0.941], ["Be", 0.46, 0.5388, 0.6991], ["O", 0.3027, 0.6229, 0.9619], ["Be", 0.5133, 0.3806, 0.8344], ["Be", 0.7078, 0.4777, 0.6718], ["O", 0.6549, 0.4781, 0.9132]]}, "definitions": "The barrier for holes is the channel's valence edge less the insulator's, and that for electrons is the insulator's conduction edge less the channel's. By our own rule, the glass's valence edge passes over one filled level for every 20 anions, which in oxides usually puts it 0.2 to 0.7 eV under the highest, and with nitrogen can put it further. Its conduction edge passes over up to as many empty levels that are spread over fewer than ten atoms.", "run_times": ["r²SCAN and HSE06 on the channel's crystal (4 atoms): 11 s on 16 vCPUs (Intel Xeon).", "melt, quench and vibrations of the glass with PET-MAD, 6 runs (120 atoms): 2,439 to 3,404 s each on 4 vCPUs (AMD EPYC).", "r²SCAN relaxation of the glass in the DFT code, 6 runs (120 atoms): 126 to 853 s each on 16 vCPUs (AMD EPYC, Intel Xeon).", "levels of the glass in the DFT code, once with HSE06 and twice with dielectric-dependent PBE0, 6 runs (120 atoms): 189 to 798 s each on 16 vCPUs (AMD EPYC, Intel Xeon).", "melt and quench of the insulator on the channel with PET-MAD, 10 runs (309 atoms): 869 to 2,439 s each on 16 vCPUs (AMD EPYC, Intel Xeon).", "r²SCAN relaxation of the stack in the DFT code, 10 runs (399 atoms): 353 to 809 s each on 16 vCPUs (AMD EPYC, Intel Xeon)."]}